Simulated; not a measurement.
{"formula": "Hf3Mn8Ga", "space_group": "P3m1", "property": "electric field gradients and quadrupole couplings", "method": {"name": "r²SCAN", "program": "dft", "known_error": "In our tests on 74 crystals, none a known magnet or with a U, 83 quadrupole couplings lay typically 10% from the measured ones, but small ones can be far off, and in four salts with nearly degenerate d orbitals Fe's Mössbauer splittings were mostly 1.6 to 3 times too large."}, "notes": ["The gradients are for atoms at rest. Vzz is the tensor's principal value of largest size. A coupling is the size of eQVzz/h, for the isotope's tabulated quadrupole moment Q (Stone, IAEA, INDC(NDS)-0833, 2021). A site's number counts its element's sites in the structure's order.", "Spin–orbit coupling is left out, which can move the gradients at and beside Hf. In our tests it moved some heavy elements' by next to nothing, and Bi's in Bi₂Se₃ by over half.", "The remaining notes are on the crystal's structure and ground state.", "A non-collinear magnetic order, of which none was calculated, may be lower.", "r²SCAN can give a metal moments that are too large, or that the real one lacks, and can choose the wrong order.", "r²SCAN's large moments on Mn made several metals' volumes over 5% too large in our tests."], "caution": "Some of these results are doubtful; see the notes after them.", "values": {"sites": {"Hf1": {"Vzz_1e21_V_per_m2": -12.0, "asymmetry": 0.23, "isotope": "177Hf", "quadrupole_coupling_size_MHz": 978, "highest_NQR_line_MHz": 208}, "Hf2": {"Vzz_1e21_V_per_m2": -4.44, "asymmetry": 0.03, "isotope": "177Hf", "quadrupole_coupling_size_MHz": 362, "highest_NQR_line_MHz": 77.5}, "Hf3": {"Vzz_1e21_V_per_m2": -5.97, "asymmetry": 0.38, "isotope": "177Hf", "quadrupole_coupling_size_MHz": 486, "highest_NQR_line_MHz": 103}, "Mn1": {"Vzz_1e21_V_per_m2": -2.95, "asymmetry": 0.21, "isotope": "55Mn", "quadrupole_coupling_size_MHz": 23.6, "highest_NQR_line_MHz": 7.01}, "Mn2": {"Vzz_1e21_V_per_m2": -4.52, "asymmetry": 0.17, "isotope": "55Mn", "quadrupole_coupling_size_MHz": 36.1, "highest_NQR_line_MHz": 10.8}, "Mn3": {"Vzz_1e21_V_per_m2": 3.64, "asymmetry": 0.14, "isotope": "55Mn", "quadrupole_coupling_size_MHz": 29.0, "highest_NQR_line_MHz": 8.68}, "Mn4": {"Vzz_1e21_V_per_m2": -3.8, "asymmetry": 0.71, "isotope": "55Mn", "quadrupole_coupling_size_MHz": 30.3, "highest_NQR_line_MHz": 8.41}, "Ga": {"Vzz_1e21_V_per_m2": -3.04, "asymmetry": 0.94, "Vzz_axis": "towards a neighbouring Hf", "isotope": "69Ga", "quadrupole_coupling_size_MHz": 12.6, "highest_NQR_line_MHz": 7.16}}}, "structure": {"cell": {"a": 5.107, "c": 8.118}, "sites": [["Hf", "1a", 0, 0, 0], ["Hf", "1a", 0, 0, 0.3651], ["Hf", "1b", "1/3", "2/3", 0.516], ["Mn", "1c", "2/3", "1/3", 0.4342], ["Mn", "1c", "2/3", "1/3", 0.9355], ["Mn", "3d", 0.4953, 0.5047, 0.1864], ["Mn", "3d", 0.8381, 0.1619, 0.688], ["Ga", "1b", "1/3", "2/3", 0.8793]], "relaxed_in": "r²SCAN", "starting_structure": "a calculated one, made by putting other elements into a structure from the Materials Project or the Crystallography Open Database and relaxing it with the learned potential PET-OMat"}, "ground_state": {"method": "r²SCAN", "program": "dft", "energy_above_hull_meV_per_atom": 60, "magnetic_order": "antiferromagnetic"}, "notes_on_the_results": {"notes": ["By Löwdin's projections, Ga's p orbital along the axis of Vzz holds 1.00 electrons, and the two across it 0.94 each on average. These counts move charge from anions to cations, so they compare only between sites with like neighbours, and to about 0.03 electron. In our tests an imbalance of under 0.2 electron followed the gradient poorly.", "At Hf1, Hf2, Hf3, Mn1, Mn2, Mn3 and Mn4, a coarser mesh of k-points may change the gradient by up to a quarter, or by 0.04 × 10²¹ V/m² where it is small.", "The gradients are those of the magnetic state, whose order, uneven filling of the orbitals or slight distortion can give a site a gradient or an asymmetry that the structure's symmetry forbids. Where it makes a site's atoms differ, the largest is given. Vzz runs from +3.18 to +3.64 at Mn3 and from −3.80 to −3.40 at Mn4. An NQR line leaves out the hyperfine field of that order, which would split it.", "Where the asymmetry is near 1, Vzz's sign and axis say little.", "The remaining notes are on the crystal's structure and ground state.", "In its magnetic order, a distortion strains the crystal by up to 1.5% and shifts atoms by up to 0.07 Å, which is averaged out in the structure that is given."]}, "run_times": {"this_property": ["r²SCAN single point with electric field gradients, 2 runs (24 atoms, spin-polarised): 3.2 min (240 k-points) and 7.3 min (480 k-points) on 16 vCPUs (AMD EPYC).", "r²SCAN single point (24 atoms, 240 k-points, spin-polarised): 4.0 min on 16 vCPUs (AMD EPYC).", "Together these used 3.9 vCPU-hours."]}}